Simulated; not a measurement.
{"formula": "Rb2PbSi2O7", "space_group": "C2/c", "property": "relaxed structure and formation energy", "method": {"name": "r²SCAN", "program": "dft", "known_error": "On oxides and halides in our tests, it missed measured formation enthalpies by 0.07 eV per atom and volumes by 1% on average. Its competing phases and elements may have used any of our builds. Put on one zero, their energies agreed within 0.13 meV per atom in nine of ten, but about one magnetic run in fifty ended in another state."}, "notes": ["A learned potential took the relaxation's first steps, and DFT finished it. No distortion of lower symmetry was looked for, except any that an order of spins or orbitals brings, so the crystal may be unstable against one.", "The values with spin–orbit coupling rest on a further run, with no atom moved. All the others leave it out. In our tests on four compounds of Pb, formation energies lay 0.12 eV per atom below measured enthalpies on average without the coupling, and 0.03 below with it.", "The hull is built from a list of measured and predicted phases of these elements, in the same method. Most of those were relaxed by a learned potential and then loosely by DFT, which in a few left the potential's cell as it was.", "Without spin–orbit coupling, which lowers free atoms of Tl, Pb, Bi and Po, the cohesive energy is too high.", "A label such as O1 counts that element's sites, in the structure's order.", "The formation energy is relative to bcc Rb, fcc Pb, diamond Si and O₂ molecules.", "Our list of phases has no other structure of this formula, so none was compared.", "The gap in r²SCAN is typically 20 to 30% too narrow, by our tests."], "structure": {"cell": {"a": 9.806, "b": 5.598, "c": 13.123, "beta": 105.83}, "sites": [["Rb", "8f", 0.153, 0.2104, 0.6788], ["Pb", "4c", 0.25, 0.25, 0], ["Si", "8f", 0.0331, 0.2764, 0.3748], ["O", "4e", 0, 0.1851, 0.25], ["O", "8f", 0.1131, 0.4663, 0.8782], ["O", "8f", 0.1254, 0.0703, 0.4462], ["O", "8f", 0.1243, 0.3129, 0.1083]], "relaxed_in": "r²SCAN", "before_relaxation": {"source": "a guess, made by putting other elements into another crystal's structure, and relaxing or resizing it with learned potentials", "space_group": "C2/c", "cell": {"a": 9.781, "b": 5.61, "c": 13.159, "beta": 105.85}, "sites": [["Rb", "8f", 0.1537, 0.213, 0.6784], ["Pb", "4c", 0.25, 0.25, 0], ["Si", "8f", 0.032, 0.2752, 0.3747], ["O", "4e", 0, 0.1851, 0.25], ["O", "8f", 0.1115, 0.4675, 0.8793], ["O", "8f", 0.1248, 0.0699, 0.4459], ["O", "8f", 0.1267, 0.3094, 0.1097]]}}, "values": {"formation_energy_eV_per_atom": -2.296, "energy_above_hull_meV_per_atom": 9, "cohesive_energy_eV_per_atom": 5.09, "band_gap_eV": 2.64, "gap_is_direct": true, "least_direct_gap_eV": 2.64, "density_g_per_cm3": 5.24, "volume_Å3_per_atom": 14.44, "magnetic_order": "none", "formation_energy_with_spin_orbit_eV_per_atom": -2.273, "band_gap_with_spin_orbit_eV": 2.67, "least_direct_gap_with_spin_orbit_eV": 2.67, "dimensions_of_bonding": 3, "is_polar": false, "nearest_neighbours_Å": {"Si–O": 1.6, "Pb–O": 2.15, "Rb–O": 2.81}, "neighbours": {"Rb": "11 O at 2.81 to 3.33 Å and 3 Si (1 at 3.25, 1 at 3.34 and 1 at 3.37 Å) [2 more O at 3.92 Å]", "Pb": "6 O (2 at 2.15, 2 at 2.16 and 2 at 2.18 Å) [PbO₆ octahedron]", "Si": "4 O (1 at 1.60, 2 at 1.63 and 1 at 1.66 Å) [SiO₄ tetrahedron, angles 104 to 115°]", "O1": "2 Si at 1.66 Å (144° apart) and 4 Rb (2 at 2.97 and 2 at 3.33 Å)", "O2, O3 and O4": "1 Si at 1.60 to 1.63 Å, 1 Pb at 2.15 to 2.18 Å (Si–O–Pb 135 to 164°) and 3 Rb at 2.81 to 3.30 Å"}, "shortest_distances_of_other_pairs_Å": {"Si–Si": 3.16, "Pb–Si": 3.51, "Rb–Rb": 3.61, "Rb–Pb": 3.78}, "lowest_mixture_of_other_formulas": [{"formula": "Rb2PbSi3O9", "space_group": "P6_3/m", "share_of_atoms": 0.625, "formation_energy_eV_per_atom": -2.481, "structure_is_by_analogy": true}, {"formula": "Rb4Si3O8", "space_group": "P-1", "share_of_atoms": 0.208, "formation_energy_eV_per_atom": -2.643, "structure_is_by_analogy": true}, {"formula": "Rb2Pb3O7", "space_group": "Pnma", "share_of_atoms": 0.167, "formation_energy_eV_per_atom": -1.226, "structure_is_by_analogy": true}], "energy_above_that_mixture_meV_per_atom": 9}, "notes_on_the_results": {"notes": ["Through its 6 O, Pb shares corners with 6 Si. Through its 4 O, Si shares corners with 3 Pb and 1 Si (Si–O–Si 144°). That count leaves out Rb.", "The relaxed crystal is itself among the listed phases, one built by analogy with a form of Rb₂PbP₂O₇.", "No moments survive from a start with parallel spins.", "The band gap is direct, at Γ."]}, "run_times": {"relaxation_and_ground_state": ["The learned potential PET-MAD, first guess at the structure, which DFT may not use (24 atoms): 10 s on 4 vCPUs (AMD EPYC).", "r²SCAN single point, 2 runs (24 atoms): 8 s (32 k-points, spin-polarised) and 14 s (120 k-points) on 16 vCPUs (Intel Xeon).", "r²SCAN single point (24 atoms, 24 k-points): 11 s on 4 vCPUs (Intel Xeon).", "r²SCAN relaxation (24 atoms, 32 k-points, 5 steps): 12 s on 16 vCPUs (Intel Xeon).", "r²SCAN single point with band energies (24 atoms, 32 k-points, bands at 73 k-points): 14 s on 16 vCPUs (Intel Xeon).", "r²SCAN single point with band energies (24 atoms, 32 k-points, bands at 5 k-points): 17 s on 4 vCPUs (Intel Xeon).", "r²SCAN+SOC single point with band energies (24 atoms, 24 k-points, bands at 9 k-points): 19 s on 16 vCPUs (Intel Xeon).", "Together these used 20 vCPU-minutes."]}}